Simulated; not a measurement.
{"material": "amorphous Ti₃₇Hf₃₂Al₃₁ oxide", "nominal_atomic_percent": {"Al": 10.9, "Hf": 11.25, "O": 64.85, "Ti": 13.01}, "how_its_cells_were_made": "The learned potential PET-MAD-S 1.6 cooled 6 melts of about 100 atoms (starting temperature 4000 to 4300 K) at 88 to 95 K/ps, with its pressure corrected to DFT's, to 45% of their starting temperature, and then to 300 K in a few ps. VASP, in r²SCAN+rVV10 without spin, then relaxed each glass's atoms and volume at 0 K. Springs kept the hot anions from pairing. So fast a quench leaves more disorder than a real glass has, and the composition may really crystallise or unmix.", "cell": "Number 4 of 6. One cell's values scatter about the glass's.", "atoms_in_the_cell": {"Al": 12, "Hf": 11, "O": 66, "Ti": 13}, "structure": {"method": "A learned potential's quench, last relaxed in r²SCAN+rVV10 by our DFT code.", "cubic_cell_side_angstrom": 10.509, "positions_angstrom": {"Al": [[6.61, 0.89, 5.49], [1.33, 1.71, 0.25], [7.08, 2.77, 1.85], [1.03, 1.07, 3.2], [3.9, 2.05, 5.14], [4.75, 7.92, 4.11], [2.42, 3.83, 2.76], [4.08, 3.31, 0.6], [4.68, 8.93, 6.73], [8.6, 7.76, 1.87], [0.2, 9.51, 1.2], [8.17, 6.8, 8.19]], "Hf": [[2.37, 1.2, 7.6], [7.32, 10.5, 8.12], [1.77, 9.47, 5.23], [7.45, 6.33, 4.5], [0.54, 6.91, 10.14], [9.95, 4.02, 3.53], [8.31, 5.15, 0.6], [7.31, 3.37, 8.65], [0.44, 3.9, 8.68], [6.41, 7.93, 10.17], [10.23, 9.14, 8.06]], "O": [[3.93, 4.71, 2.03], [0.65, 5.11, 6.75], [8.05, 5.21, 9.03], [4.04, 2.36, 6.92], [8.25, 6.08, 2.44], [1.88, 8.11, 8.89], [4.28, 7.94, 10.4], [6.33, 6.93, 8.34], [6.03, 9.86, 9.61], [7.04, 8.66, 1.46], [1.25, 10.03, 7.09], [0.68, 2.23, 7.03], [6.63, 3.93, 3.16], [5.27, 9.41, 3.18], [5.91, 5.03, 5.42], [10.47, 7.48, 1.56], [8.11, 8.67, 8.39], [5.97, 6.18, 0.64], [8.22, 6.42, 6.44], [10.23, 5.08, 10.42], [5.28, 2.38, 1.48], [3.58, 5.14, 7.04], [2.18, 6.49, 0.87], [3.76, 9.96, 8.02], [2.33, 3.04, 8.7], [3.69, 8.88, 5.26], [9.52, 5.72, 4.56], [8.42, 7.18, 0.06], [8.83, 3.45, 2.02], [2.64, 0.89, 5.56], [1.69, 5.6, 8.96], [6.04, 10.09, 6.6], [10.01, 7.03, 8.18], [0.06, 2.46, 9.91], [7.11, 0.92, 1.7], [0.77, 8.34, 3.78], [1.3, 5.26, 3.08], [1.47, 7.44, 6.18], [9.12, 3.41, 7.74], [7.11, 3.59, 0.2], [7.19, 1.47, 9.47], [9.76, 8.6, 5.92], [0.14, 0.28, 4.49], [9.26, 9.46, 2.32], [9.27, 0.36, 7.59], [2.46, 2.8, 1.16], [5.73, 7.55, 5.67], [5.78, 4.34, 7.89], [10.32, 9.11, 10.05], [4.03, 4.74, 9.99], [9.26, 2.84, 4.92], [7.35, 1.8, 6.83], [3.55, 3.51, 4.17], [4.03, 7.42, 7.5], [2.52, 0.07, 3.26], [5.41, 1.56, 4.53], [2.0, 9.08, 1.09], [4.17, 10.47, 0.69], [4.64, 2.28, 9.62], [7.85, 0.11, 4.43], [3.33, 7.73, 2.92], [0.56, 0.73, 1.54], [2.07, 0.5, 9.63], [5.54, 6.44, 3.41], [7.92, 8.17, 3.85], [1.07, 2.79, 3.38]], "Ti": [[1.55, 7.04, 2.57], [5.35, 6.08, 6.97], [4.15, 6.13, 0.65], [3.47, 9.56, 2.13], [9.45, 2.05, 6.55], [5.66, 1.06, 0.09], [7.01, 9.96, 2.76], [3.1, 9.37, 9.64], [2.34, 6.56, 7.54], [4.0, 3.7, 8.2], [5.14, 4.61, 3.73], [9.39, 9.37, 4.33], [10.21, 6.46, 6.15]]}}, "density": {"method": "The volume that VASP's r²SCAN+rVV10 gave after the learned potential's quench.", "known_error": "It was 4% from the measured density (root mean square) in 45 oxide glasses and dense films.", "g_per_cm3": 5.67}, "thermal_conductivity": {"method": "Calculated by the harmonic theory of Allen and Feldman, in r²SCAN+rVV10 without spin, by our plane-wave PAW DFT code. That relaxed the cell's atoms again at its volume, to 0.003 eV/Å, and found its force constants by perturbation theory, at 500 eV and Γ. They were interpolated to 4×4×4 wavevectors, with the long-ranged forces of the Born charges. A mode's diffusivity sums its couplings to the others by the heat flux, and we gave that sum's delta function a Gaussian's standard deviation of 1.3 meV, which is four spacings of the lower half of the modes. The modes have Bose–Einstein statistics, and the structure is frozen at every temperature. Anharmonicity, the long free paths of sound waves, any electrons' heat and a film's interfaces are left out.", "known_error": "It usually reads low, and it failed its check on films. For about 55 bulk oxide glasses at room temperature, it gave a median 0.8 of the measured value, and 0.65 to 1.1 for eight in ten. About a quarter of those were measured as diffusivities, which we multiplied by our own heat capacities. For 19 oxide and nitride films the median was 0.8 too, but that range was 0.5 to 1.6, and it predicted the changes between one laboratory's films no better than assuming none. In–Zn and In–Ga–Zn oxides read 0.45 to 0.75, and no oxide of Hf or Zr could be checked. Other temperatures are nearly unchecked, and the cold values can be much lower still, as Si₃N₄'s was at 100 K.", "at_300_k_w_per_m_k": 0.996, "along_x_y_and_z_at_300_k_w_per_m_k": [0.98, 1.03, 0.977], "by_temperature_w_per_m_k": {"100 K": 0.407, "150 K": 0.619, "200 K": 0.784, "250 K": 0.907, "300 K": 0.996, "400 K": 1.11, "500 K": 1.18, "600 K": 1.22}}, "dielectric_response": {"method": "Perturbation theory in r²SCAN+rVV10 by our DFT code, on a shifted 2×2×2 mesh, with the ions' part from the harmonic modes at Γ. One soft mode can dominate that part in a cell.", "known_error": "These weren't themselves checked against measurements. In 356 oxide cells both constants were a median 2% above those of a method in VASP, whose static constant erred by about 25% against measured oxides. That one was 1.6 to 1.8 times too high for five of nine films with much La or Zr, and only 0.4 to 0.6 of the four highest measured constants, those of Nb₂O₅, SrTa₂O₆, LaLuO₃ and a bismuth borate.", "electronic_dielectric_constant": 4.33, "static_dielectric_constant": 19.0, "mean_born_charges_e": {"Al": 3.1, "Hf": 4.99, "O": -2.34, "Ti": 4.79}}, "run_times": ["r²SCAN+rVV10 relaxation, perturbation theory with a field and Allen–Feldman sums in our DFT code (102 atoms): 594 s on 16 vCPUs (AMD EPYC)."]}